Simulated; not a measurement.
{"formula": "Zr4MnN2", "space_group": "Cmcm", "property": "plasma frequency and Fermi velocity", "method": {"name": "r²SCAN", "program": "The DFT code and BoltzTraP2 26.3.1", "known_error": "In our tests on 28 metals, its plasma frequencies missed the measured ones by 13% in the median and were mostly too high, most of all in the magnets Fe and FeSn, at 1.7 and 2.6 times the measured."}, "notes": ["BoltzTraP2 interpolated the bands from 1188 irreducible k-points. The sums over the Fermi surface are at 300 K, without spin–orbit coupling. The plasma frequency is Drude's, unscreened. All electrons are taken to have one mean free path λ, which isn't calculated. Correlations that make electrons heavier are left out.", "These are the figures of the magnetic order that is given, and can change much with that order.", "The remaining notes are on the crystal's structure and ground state.", "r²SCAN can give a metal moments that are too large, or that the real one lacks, and can choose the wrong order."], "structure": {"cell": {"a": 3.319, "b": 11.178, "c": 11.697}, "sites": [["Zr", "4a", 0, 0, 0], ["Zr", "4c", 0, 0.4253, 0.25], ["Zr", "8f", 0, 0.2652, 0.6091], ["Mn", "4c", 0, 0.1078, 0.25], ["N", "8f", 0, 0.3659, 0.0586]], "relaxed_in": "r²SCAN", "starting_structure": "a calculated one from the Alexandria database"}, "values": {"plasma_frequency_eV": 2.39, "rms_fermi_velocity_1e5_m_per_s": 2.84, "resistivity_times_mean_free_path_1e-16_ohm_m2": 25.5, "lowest_plasma_frequency_eV": 1.46, "highest_plasma_frequency_eV": 3.39, "resistivity_times_mean_free_path_along_best_axis_1e-16_ohm_m2": 13.6, "resistivity_times_mean_free_path_along_worst_axis_1e-16_ohm_m2": 55.0}, "ground_state": {"method": "r²SCAN", "program": "dft", "energy_above_hull_meV_per_atom": 61, "magnetic_order": "antiferromagnetic"}, "notes_on_the_results": {"notes": ["The plasma frequency is 3.39 eV along a, 1.89 along b and 1.46 along c, with a root mean square of 2.39. On their own k-mesh, these sums have 0.42 states per eV and atom at the Fermi level.", "The resistivity times λ is 13.6 × 10⁻¹⁶ Ω m² along a, 39.0 along b and 55.0 along c, with a harmonic mean of 25.5."]}, "run_times": {"this_property": ["r²SCAN single point with band energies, 8 runs (14 atoms, 450 k-points, spin-polarised): from 60 s (bands at 90 k-points) to 1.9 min (bands at 320 k-points) on 16 vCPUs (AMD EPYC), summing to 11 min.", "BoltzTraP2, band interpolation and Boltzmann transport, 4 runs (14 atoms, 14 bands): from 5 s (90 irreducible k-points) to 12 s (1,188 irreducible k-points) on 4 vCPUs (AMD EPYC), summing to 29 s.", "Together these used 3.0 vCPU-hours."]}}